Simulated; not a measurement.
{"formula": "Ca2Co2GeC", "space_group": "Immm", "property": "relaxed structure and formation energy", "method": {"name": "r²SCAN", "program": "dft", "known_error": "On magnetic metals in our tests, it missed measured formation enthalpies by 0.08 eV per atom and volumes by 2% on average. Its competing phases and elements may have used any of our builds. Put on one zero, their energies agreed within 0.13 meV per atom in nine of ten, but about one magnetic run in fifty ended in another state."}, "notes": ["A learned potential took the relaxation's first steps, and DFT finished it. No distortion of lower symmetry was looked for, except any that an order of spins or orbitals brings, so the crystal may be unstable against one.", "The hull is built from a list of measured and predicted phases of these elements, in the same method. Most of those were relaxed by a learned potential and then loosely by DFT, which in a few left the potential's cell as it was.", "In our tests the cohesive energies of 22 transition metals missed by 0.4 eV per atom on average, and a compound carries its elements' errors in proportion.", "The states at the Fermi level are averaged over about 0.1 eV.", "Our list of phases has no other structure of this formula, so none was compared.", "r²SCAN puts the magnetic metals Cr, Fe and Co too low in energy beside many of their compounds, so one that has been made can seem unstable, most of all where that element is among its competing phases. In our tests, the formation energies of CoSb, Co₂P, Zr₂Co, HfCo₂, FeGe, FeSi and Cr₃Si lay about 0.1 to 0.2 eV per atom above measured ones, but those of Pt's alloys with Cr or Fe (CrPt₃, FePt, FePt₃ and Fe₃Pt) lay about as far below.", "r²SCAN can give a metal moments that are too large, or that the real one lacks, and can choose the wrong order."], "structure": {"cell": {"a": 3.94, "b": 6.007, "c": 8.884}, "sites": [["Ca", "4i", 0, 0, 0.3129], ["Co", "4g", 0, 0.2079, 0], ["Ge", "2b", 0, 0.5, 0.5], ["C", "2d", 0.5, 0, 0.5]], "relaxed_in": "r²SCAN", "before_relaxation": {"source": "a calculated one, made by putting other elements into a structure from the Materials Project or the Crystallography Open Database and relaxing it with the learned potential PET-OMat", "space_group": "Immm", "cell": {"a": 3.931, "b": 6.058, "c": 8.973}, "sites": [["Ca", "4i", 0, 0, 0.3125], ["Co", "4g", 0, 0.2116, 0], ["Ge", "2b", 0, 0.5, 0.5], ["C", "2d", 0.5, 0, 0.5]]}}, "values": {"formation_energy_eV_per_atom": -0.3, "energy_above_hull_meV_per_atom": 66, "cohesive_energy_eV_per_atom": 4.49, "band_gap_eV": 0.0, "states_at_fermi_level_per_eV_per_atom": 0.18, "unenhanced_sommerfeld_coefficient_mJ_per_K2_per_mol_of_atoms": 0.43, "density_g_per_cm3": 4.46, "volume_Å3_per_atom": 17.52, "magnetic_order": "antiferromagnetic", "kind_of_order_is_decided_in_this_method": true, "net_moment_μB_per_formula_unit": 0.0, "dimensions_of_bonding": 3, "is_polar": false, "nearest_neighbours_Å": {"Co–C": 1.75, "Co–Ge": 2.33, "Ca–C": 2.58}, "neighbours": {"Ca": "2 C at 2.58 Å (100° apart), 6 Co (2 at 3.05 and 4 at 3.12 Å), 1 Ca at 3.32 Å and 4 Ge (2 at 3.41 and 2 at 3.43 Å)", "Co": "1 C at 1.75 Å, 2 Ge at 2.33 Å, 1 Co at 2.50 Å and 6 Ca (2 at 3.05 and 4 at 3.12 Å)", "Ge": "4 Co at 2.33 Å and 8 Ca (4 at 3.41 and 4 at 3.43 Å)", "C": "2 Co at 1.75 Å (180° apart) and 4 Ca at 2.58 Å [CCo₂Ca₄ octahedron, angles 80 to 100°]"}, "shortest_distances_of_other_pairs_Å": {"Ge–Ge": 3.94}, "lowest_mixture_of_other_formulas": [{"formula": "Co", "share_of_atoms": 0.333}, {"formula": "Ca2C3", "space_group": "C2/m", "share_of_atoms": 0.278, "formation_energy_eV_per_atom": -0.28, "structure_is_from": "our own calculations"}, {"formula": "CaGe", "space_group": "Cmcm", "share_of_atoms": 0.222, "formation_energy_eV_per_atom": -0.757, "structure_is_from": "the Materials Project"}, {"formula": "Ca2Ge", "space_group": "Pnma", "share_of_atoms": 0.167, "formation_energy_eV_per_atom": -0.723, "structure_is_from": "the Materials Project"}], "energy_above_that_mixture_meV_per_atom": 66}, "notes_on_the_results": {"notes": ["The formation energy is relative to fcc Ca, ferromagnetic fcc Co (lower in r²SCAN than its usual form), diamond Ge and graphite.", "Its electrons could fill whole bands, but these overlap the next by at least 1.33 eV."]}, "run_times": {"relaxation_and_ground_state": ["r²SCAN single point, 9 runs: from 6 s (6 atoms, 96 k-points, spin-polarised) to 29 s (12 atoms, 144 k-points, spin-polarised, light settings) on 4 vCPUs (AMD EPYC), summing to 2.1 min.", "r²SCAN single point, 7 runs (12 atoms, spin-polarised): from 8 s (144 k-points, light settings) to 22 s (540 k-points) on 16 vCPUs (AMD EPYC), summing to 78 s.", "r²SCAN relaxation, 2 runs (6 atoms, 360 k-points): 13 s (5 steps) and 16 s (6 steps) on 4 vCPUs (AMD EPYC).", "r²SCAN relaxation, 2 runs: 10 s (6 atoms, 864 k-points, 3 steps) and 23 s (12 atoms, 200 k-points, spin-polarised, 6 steps) on 16 vCPUs (AMD EPYC).", "r²SCAN single point with band energies (12 atoms, 540 k-points, bands at 318 k-points, spin-polarised): 51 s on 16 vCPUs (AMD EPYC).", "Together these used 53 vCPU-minutes."]}}